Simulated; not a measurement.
{"stack_from_the_bottom_up": "NiAl(110) | 7 atomic planes of Ta-terminated rock-salt TaN(111) | NiAl(110)", "subject": "The electrical resistance and the adhesion of a thin crystalline layer between two conductors, as at the floor of a via in a chip's wiring.", "series": ["Conductors on both sides of 7 atomic planes of Ta-terminated rock-salt TaN(111) (what changes is the conductor, and with it the match of the lattices)", "Films of Ta-terminated rock-salt TaN(111) between two crystals of NiAl(110) (what changes is the film's thickness)", "Liners between two crystals of NiAl(110) (what changes is the liner, which is one sheet, a film of about 1 nm, or a few such films)"], "method": {"structure": "Plane-wave PAW r²SCAN in our DFT code, at 0 K, with a smooth cutoff centred on 510 eV and no spin–orbit coupling. The slab has 237 atoms and 93 Å², with vacuum beyond it and a dipole correction. Its crystals share one plane lattice, at which each bulk was relaxed along the normal. Each lead's outer planes keep that bulk's spacing, and the upper ones move as one block. The rest was relaxed with 10 k-points in the plane and 0.2 eV of Gaussian smearing, without spin.", "search": "The learned potentials PET-MAD-XS and PET-MAD proposed forms, in 360 relaxations and short anneals. Those varied each crystal's translation and twin, and the number of each lead's atoms at its face (by whole formula units), which come from or go to its bulk. 2 of 2 independent searches ended within 0.01 J/m² of PET-MAD's lowest. r²SCAN relaxed 5 forms, and the lowest that kept both leads' crystals whole is given. The faces, their terminations and orientation, and the repeat were chosen, and not searched. The interfaces were kept sharp, so mixing and reaction weren't tried. A separate search, which let N move, follows the structure.", "resistance": "Landauer transmission at zero bias between two semi-infinite perfect crystals, from plane-wave PAW DFT in our DFT code, in r²SCAN, PBEsol and LAK (the meta-GGA of Lebeda, Aschebrock and Kümmel), all on one structure. The junction's potential comes from a slab of 397 atoms, with about 15 Å or more of each crystal, k-points that span 38 Å or more, a Gaussian smearing of 0.1 eV and no search for lower electronic states. Each crystal's potential comes from a bulk run of its own. The plane waves fade out smoothly around 510 eV in r²SCAN, 480 eV in PBEsol and 570 eV in LAK. The conductance per area, G, is averaged over the electrons' energies at 300 K, with the atoms at rest, and is summed over 50 inequivalent k-points in r²SCAN, on a fixed mesh of 12×8. With G₁ and G₂ the perfect crystals' ballistic conductances, the specific resistance is 1/G − (1/G₁ + 1/G₂)/2, a formula that takes the arriving electrons' directions to be randomised. 1 fΩ m² is 10⁻¹⁵ Ω m².", "adhesion": "The work of adhesion parts two materials. A bare lead is left with a perfect, pure face, for which any atoms come from or go to its bulk, and a film stays on its other side. The stack has the same layers from both ends, so only its upper side was parted. Each half keeps the stack's plane lattice, and was shaken and relaxed by r²SCAN, with no search for reconstructions. The energies are single points with 20 k-points and 0.15 eV of smearing, extrapolated to none, each with a search for lower electronic states, which tries other magnetic orders in r²SCAN only. PBEsol and RPBE use r²SCAN's structures, scaled evenly to their own mean volume of the two leads."}, "checks_and_errors": {"resistance": "This method missed its lab check. On sharp joins of 27 pairs of elemental metals, the main method differed from the resistances measured in cold, mostly sputtered multilayers by a factor of 1.8 on average, with 16 too high, and several off by over threefold. A magnet counted by a quarter of the sum of its two spins' resistances. Without the 4 pairs that mix most in those samples the mean factor was 1.6. Where two pairs' measurements differ by over 75%, it ordered them rightly 83% of the time. Through a layer of h-BN it was many orders of magnitude under the one measurement, whose transferred sheet may not have been in clean contact. We found no usable measurement for a conducting liner, a residue or a compound's join. As a second code, SIESTA with TBtrans repeated 88 of our smaller junctions in PBEsol, on the same structures and by the same formula. Of those, 53 had a liner or residue, and 81 were drawn at random. It gave no result on 2 more. It hadn't finished 2 more. Our DFT code's whole resistance differed from SIESTA's by a median 1.9%, and by at most 17%.", "adhesion": "Works of adhesion missed our lab check, on 12 similar pairs, nearly all with Cu. Clean cells at 0 K differed from the measurements, most of which were made hot, by 99% of their size on average (10 too high).", "our_tests_of_these_stacks": "In 12 stacks, longer leads with refined k-points moved the resistance by under 4%, but by 9% through graphene. In eight, denser k-points moved the work by under 1%. Relaxing 4 Å more of each lead moved the work by up to 3%, and the resistance by up to 4% in six joins and by 5, 9 and 21% through three crystalline films. In 11 such stacks drawn at random, a search of twice the effort from another seed found a form over 0.01 J/m² lower once, by 0.08 J/m². The match matters more: Mo(001) | TiN(001) | Mo(001) had about three times the resistance and twice the adhesion with Mo[100] along TiN[110], atom for atom, as with their cube axes aligned, at 8:9 cells. ", "limits": "The film has no vacancies or grain boundaries, and its atoms are at rest, so it lacks a real film's own resistivity, and its resistance needn't rise with its thickness. A real liner is often amorphous, off its formula or oxidised. A small repeat has no widely spaced misfit dislocations, and fixes the crystals' orientation and strain. The given work keeps TaN's Ta face ideal, both in the stack and bare, though the bare face is only a local minimum. "}, "layers_in_r²SCAN": {"lower NiAl": {"crystal": "CsCl type", "surface_cells": 8, "principal_strains_in_the_plane_percent": [0.9, -1.2], "strain_along_the_normal_percent": 0.3}, "TaN": {"crystal": "rock salt", "surface_cells": 11, "principal_strains_in_the_plane_percent": [2.4, -1.9], "height_from_its_lowest_atom_to_its_highest_A": 8.07, "mean_and_largest_distance_of_an_atom_from_its_crystal's_site_A": [0.2, 0.42], "least_angle_between_its_closest_rows_of_metal_atoms_and_those_of_the_crystal_below_deg": 8}, "upper NiAl": {"crystal": "CsCl type", "surface_cells": 8, "principal_strains_in_the_plane_percent": [0.9, -1.2], "strain_along_the_normal_percent": 0.3, "least_angle_between_its_closest_rows_of_metal_atoms_and_those_of_the_crystal_below_deg": 8}, "atoms_added_to_the_lower_and_the_upper_lead's_perfect_face": [0, 0]}, "resistance": {"by_method": {"r²SCAN": {"specific_resistance_fOhm_m2": 2.67, "conductance_per_fOhm_m2": 0.2745, "perfect_crystal's_ballistic_conductance_per_fOhm_m2": 1.03, "percent_of_channels_reflected": 73.3, "change_in_the_resistance_on_every_other_k_point_percent": 1.0}, "PBEsol": {"specific_resistance_fOhm_m2": 2.58, "conductance_per_fOhm_m2": 0.282, "perfect_crystal's_ballistic_conductance_per_fOhm_m2": 1.03, "percent_of_channels_reflected": 72.7, "change_in_the_resistance_on_every_other_k_point_percent": 2.2}, "LAK": {"specific_resistance_fOhm_m2": 2.71, "conductance_per_fOhm_m2": 0.2717, "perfect_crystal's_ballistic_conductance_per_fOhm_m2": 1.03, "percent_of_channels_reflected": 73.6, "change_in_the_resistance_on_every_other_k_point_percent": -0.5}}, "range_across_methods_as_percent_of_their_mean": 4.9, "what_it_adds_to_a_via_of_10_by_10_nm_in_r²SCAN_ohm": 26.7}, "adhesion": {"TaN | upper NiAl": {"work_of_adhesion_J_m2": {"r²SCAN": 4.04, "PBEsol": 4.18, "RPBE": 3.42}, "work_functions_of_the_parted_faces_in_r²SCAN_eV": {"lower half": 4.87, "upper half": 4.85}}}, "other_low_forms": [{"r²SCAN_energy_over_the_given_form_J_m2": 0.033, "r²SCAN_specific_resistance_fOhm_m2": 2.68}], "with_copper_for_comparison": {"Cu(111) | 7 atomic planes of Ta-terminated rock-salt TaN(111) | Cu(111)": {"specific_resistance_fOhm_m2": {"r²SCAN": 2.15, "PBEsol": 2.08, "LAK": 2.22}, "least_work_of_adhesion_J_m2": {"r²SCAN": 4.02, "PBEsol": 4.27, "RPBE": 3.26}, "notes": ["These values are for the TaN's ideal Ta face. The lowest form that we found with N moved out from beneath such a face (2 N at the lower face and 2 N at the upper face, where each plane has 9 sites) is 0.63 J/m² lower in r²SCAN (8% of the two interfaces' summed works). Its resistance in fΩ m² is 3.26 in r²SCAN, 3.02 in PBEsol and 3.39 in LAK. Parting that form where it has such N takes 3.08 and 3.06 J/m² in r²SCAN, counted to bare TaN that keeps the moved N, and not to the ideal bare face, which mostly lies higher. That form also has the other twin and another number of atoms at a conductor's face."]}}, "bonds_and_charges_in_r²SCAN": {"lower NiAl | TaN": {"spacing_of_the_two_first_layers_A": 2.28, "their_ranges_of_heights_A": [0.67, 0.37], "pairs_of_the_two_materials": {"Al-N": {"shortest_A": 3.59}, "Al-Ta": {"shortest_A": 2.64, "within_3.19_A": {"per_nm2": 20.5, "mean_A": 2.87}}, "Ni-N": {"shortest_A": 3.43}, "Ni-Ta": {"shortest_A": 2.47, "within_3.3_A": {"per_nm2": 19.4, "mean_A": 2.76}}}, "atoms_at_the_interface": {"lower NiAl": {"Al": {"atoms": 8, "mean_bader_charge_e": 1.62}, "Ni": {"atoms": 8, "mean_bader_charge_e": -1.69}}, "TaN": {"Ta": {"atoms": 11, "mean_bader_charge_e": 1.02}}}}, "TaN | upper NiAl": {"spacing_of_the_two_first_layers_A": 2.28, "their_ranges_of_heights_A": [0.37, 0.67], "pairs_of_the_two_materials": {"N-Al": {"shortest_A": 3.59}, "N-Ni": {"shortest_A": 3.43}, "Ta-Al": {"shortest_A": 2.64, "within_3.19_A": {"per_nm2": 20.5, "mean_A": 2.87}}, "Ta-Ni": {"shortest_A": 2.47, "within_3.3_A": {"per_nm2": 19.4, "mean_A": 2.76}}}, "atoms_at_the_interface": {"TaN": {"Ta": {"atoms": 11, "mean_bader_charge_e": 1.02}}, "upper NiAl": {"Ni": {"atoms": 8, "mean_bader_charge_e": -1.69}, "Al": {"atoms": 8, "mean_bader_charge_e": 1.62}}}}, "the leads' deeper relaxed planes": {"lower NiAl": {"Al": {"atoms": 16, "mean_bader_charge_e": 1.91}, "Ni": {"atoms": 16, "mean_bader_charge_e": -1.96}}, "upper NiAl": {"Ni": {"atoms": 16, "mean_bader_charge_e": -1.96}, "Al": {"atoms": 16, "mean_bader_charge_e": 1.91}}}, "net_bader_charge_e_per_nm2": {"lower NiAl": -1.6, "TaN": 3.1, "upper NiAl": -1.6}}, "notes": ["These values are for the TaN's ideal Ta face. The lowest form that we found with N moved out from beneath such a face (2 N at the lower face and 3 N at the upper face, where each plane has 11 sites) is 0.28 J/m² lower in r²SCAN (3% of the two interfaces' summed works). Its resistance in fΩ m² is 2.75 in r²SCAN, 2.56 in PBEsol and 2.85 in LAK. Parting that form where it has such N takes 3.23 and 2.95 J/m² in r²SCAN, counted to bare TaN that keeps the moved N, and not to the ideal bare face, which mostly lies higher."], "structure": {"about": "The relaxed slab. Its first 32 atoms and its next 32 are perfect crystal, which the lower and the upper lead continue.", "cell_A": [[8.1417, 0.0, 0.0], [0.1958, 11.368, 0.0], [0.0, 0.0, 42.0]], "atoms_A": [["Al", 2.207, 9.947, 8.53], ["Al", 6.278, 9.947, 8.53], ["Al", 2.158, 7.105, 8.53], ["Al", 6.229, 7.105, 8.53], ["Al", 2.109, 4.263, 8.53], ["Al", 6.18, 4.263, 8.53], ["Al", 2.06, 1.421, 8.53], ["Al", 6.131, 1.421, 8.53], ["Ni", 0.0, 0.0, 8.53], ["Ni", 4.071, 0.0, 8.53], ["Ni", 0.147, 8.526, 8.53], ["Ni", 4.218, 8.526, 8.53], ["Ni", 0.098, 5.684, 8.53], ["Ni", 4.169, 5.684, 8.53], ["Ni", 0.049, 2.842, 8.53], ["Ni", 4.12, 2.842, 8.53], ["Al", 0.171, 9.947, 6.5], ["Al", 4.242, 9.947, 6.5], ["Al", 0.122, 7.105, 6.5], ["Al", 4.193, 7.105, 6.5], ["Al", 0.073, 4.263, 6.5], ["Al", 4.144, 4.263, 6.5], ["Al", 0.024, 1.421, 6.5], ["Al", 4.095, 1.421, 6.5], ["Ni", 6.106, 0.0, 6.5], ["Ni", 2.035, 0.0, 6.5], ["Ni", 6.253, 8.526, 6.5], ["Ni", 2.182, 8.526, 6.5], ["Ni", 6.204, 5.684, 6.5], ["Ni", 2.133, 5.684, 6.5], ["Ni", 6.155, 2.842, 6.5], ["Ni", 2.084, 2.842, 6.5], ["Ni", 5.91, 2.578, 32.921], ["Ni", 1.839, 2.578, 32.921], ["Ni", 6.057, 11.104, 32.921], ["Ni", 1.986, 11.104, 32.921], ["Ni", 6.008, 8.262, 32.921], ["Ni", 1.937, 8.262, 32.921], ["Ni", 5.959, 5.42, 32.921], ["Ni", 1.888, 5.42, 32.921], ["Al", 7.921, 1.157, 32.921], ["Al", 3.85, 1.157, 32.921], ["Al", 8.067, 9.683, 32.921], ["Al", 3.997, 9.683, 32.921], ["Al", 8.019, 6.841, 32.921], ["Al", 3.948, 6.841, 32.921], ["Al", 7.97, 3.999, 32.921], ["Al", 3.899, 3.999, 32.921], ["Ni", 7.945, 2.578, 34.951], ["Ni", 3.874, 2.578, 34.951], ["Ni", 8.092, 11.104, 34.951], ["Ni", 4.021, 11.104, 34.951], ["Ni", 8.043, 8.262, 34.951], ["Ni", 3.972, 8.262, 34.951], ["Ni", 7.994, 5.42, 34.951], ["Ni", 3.923, 5.42, 34.951], ["Al", 1.814, 1.157, 34.951], ["Al", 5.885, 1.157, 34.951], ["Al", 1.961, 9.683, 34.951], ["Al", 6.032, 9.683, 34.951], ["Al", 1.912, 6.841, 34.951], ["Al", 5.983, 6.841, 34.951], ["Al", 1.863, 3.999, 34.951], ["Al", 5.934, 3.999, 34.951], ["Al", 8.156, 10.042, 14.651], ["Al", 4.301, 9.95, 14.731], ["Al", 0.214, 7.129, 14.646], ["Al", 4.287, 6.938, 14.596], ["Al", 0.25, 4.328, 14.569], ["Al", 4.123, 4.105, 14.458], ["Al", 0.02, 1.612, 14.482], ["Al", 3.948, 1.403, 14.666], ["Ni", 6.105, 0.336, 14.903], ["Ni", 1.878, 0.041, 14.713], ["Ni", 6.211, 8.354, 14.794], ["Ni", 2.264, 8.512, 14.778], ["Ni", 6.296, 5.561, 14.781], ["Ni", 2.302, 5.601, 14.593], ["Ni", 6.172, 2.975, 14.823], ["Ni", 2.076, 2.83, 14.229], ["Al", 6.26, 9.95, 12.691], ["Al", 2.202, 9.936, 12.677], ["Al", 6.247, 7.099, 12.646], ["Al", 2.177, 7.122, 12.624], ["Al", 6.204, 4.259, 12.613], ["Al", 2.127, 4.323, 12.444], ["Al", 6.119, 1.441, 12.655], ["Al", 2.045, 1.324, 12.481], ["Ni", 4.268, 11.346, 12.659], ["Ni", 8.317, 11.347, 12.593], ["Ni", 4.221, 8.541, 12.666], ["Ni", 0.152, 8.542, 12.631], ["Ni", 4.176, 5.675, 12.53], ["Ni", 0.1, 5.722, 12.571], ["Ni", 4.108, 2.781, 12.487], ["Ni", 0.09, 2.887, 12.481], ["Al", 4.249, 9.945, 10.594], ["Al", 8.304, 9.932, 10.571], ["Al", 4.197, 7.134, 10.567], ["Al", 0.116, 7.127, 10.57], ["Al", 4.157, 4.259, 10.524], ["Al", 0.066, 4.294, 10.522], ["Al", 4.106, 1.379, 10.539], ["Al", 0.016, 1.404, 10.539], ["Ni", 2.217, 11.313, 10.524], ["Ni", 6.314, 11.345, 10.596], ["Ni", 2.189, 8.544, 10.584], ["Ni", 6.247, 8.536, 10.567], ["Ni", 2.138, 5.739, 10.511], ["Ni", 6.179, 5.709, 10.579], ["Ni", 2.091, 2.824, 10.507], ["Ni", 6.169, 2.83, 10.594], ["Ta", 0.153, 0.586, 16.915], ["Ta", 3.215, 11.129, 17.04], ["Ta", 6.219, 10.032, 16.895], ["Ta", 0.923, 8.99, 16.971], ["Ta", 3.86, 8.121, 16.96], ["Ta", 6.795, 7.02, 16.949], ["Ta", 1.503, 6.035, 16.888], ["Ta", 4.552, 5.057, 16.888], ["Ta", 7.383, 3.963, 17.02], ["Ta", 2.367, 2.942, 16.692], ["Ta", 5.243, 1.848, 17.06], ["N", 7.781, 10.443, 18.312], ["N", 2.654, 9.371, 18.225], ["N", 5.624, 8.367, 18.195], ["N", 0.356, 7.44, 18.349], ["N", 3.294, 6.314, 18.131], ["N", 6.199, 5.428, 18.295], ["N", 1.129, 4.172, 18.043], ["N", 3.915, 3.366, 18.201], ["N", 7.154, 2.076, 17.99], ["N", 1.697, 1.387, 18.138], ["N", 4.846, -0.007, 18.142], ["Ta", 6.392, 0.677, 19.464], ["Ta", 1.508, 10.865, 19.281], ["Ta", 4.452, 9.732, 19.456], ["Ta", 7.157, 8.817, 19.663], ["Ta", 2.251, 7.651, 19.498], ["Ta", 4.921, 6.784, 19.567], ["Ta", 8.113, 5.612, 19.385], ["Ta", 2.646, 4.692, 19.504], ["Ta", 5.806, 3.565, 19.301], ["Ta", 0.43, 2.641, 19.476], ["Ta", 3.539, 1.475, 19.254], ["N", 5.985, 10.383, 20.812], ["N", 0.955, 9.144, 20.688], ["N", 3.732, 8.318, 20.933], ["N", 6.879, 6.938, 20.661], ["N", 1.477, 6.213, 20.884], ["N", 4.58, 4.89, 20.567], ["N", 7.32, 4.165, 20.79], ["N", 2.325, 2.785, 20.518], ["N", 5.102, 1.959, 20.763], ["N", 0.072, 0.72, 20.638], ["N", 3.127, 11.236, 20.725], ["Ta", 4.55, 0.238, 22.17], ["Ta", 7.807, 10.426, 21.987], ["Ta", 2.519, 9.628, 22.197], ["Ta", 5.628, 8.462, 21.975], ["Ta", 0.251, 7.538, 22.15], ["Ta", 3.411, 6.411, 21.946], ["Ta", 6.086, 5.491, 22.065], ["Ta", 1.137, 4.319, 21.884], ["Ta", 3.807, 3.452, 21.952], ["Ta", 7.042, 2.286, 21.788], ["Ta", 1.606, 1.372, 21.994], ["N", 4.361, 9.716, 23.313], ["N", 7.046, 9.027, 23.461], ["N", 2.142, 7.737, 23.25], ["N", 4.928, 6.931, 23.407], ["N", 8.0, 5.675, 23.155], ["N", 2.763, 4.789, 23.319], ["N", 5.702, 3.664, 23.101], ["N", 0.434, 2.736, 23.256], ["N", 3.404, 1.732, 23.225], ["N", 6.418, 0.661, 23.139], ["N", 1.211, 11.11, 23.309], ["Ta", 3.039, 11.342, 24.41], ["Ta", 5.904, 10.517, 24.536], ["Ta", 0.814, 9.255, 24.391], ["Ta", 3.69, 8.161, 24.758], ["Ta", 6.817, 7.14, 24.431], ["Ta", 1.506, 6.046, 24.562], ["Ta", 4.555, 5.068, 24.562], ["Ta", 7.405, 4.084, 24.501], ["Ta", 2.198, 2.982, 24.491], ["Ta", 5.135, 2.113, 24.48], ["Ta", 7.981, 1.071, 24.556], ["Ni", 7.989, 2.75, 26.657], ["Ni", 3.794, 2.591, 26.673], ["Ni", 8.095, 10.768, 26.548], ["Ni", 4.18, 11.063, 26.738], ["Ni", 8.027, 8.129, 26.628], ["Ni", 3.983, 8.274, 27.221], ["Ni", 7.904, 5.543, 26.67], ["Ni", 3.756, 5.504, 26.858], ["Al", 1.756, 1.153, 26.72], ["Al", 6.044, 1.062, 26.8], ["Al", 2.11, 9.701, 26.785], ["Al", 6.038, 9.492, 26.969], ["Al", 1.935, 6.999, 26.993], ["Al", 5.809, 6.776, 26.882], ["Al", 1.772, 4.166, 26.855], ["Al", 5.844, 3.975, 26.804], ["Ni", 1.836, 2.563, 28.785], ["Ni", 5.906, 2.562, 28.82], ["Ni", 1.985, 11.125, 28.792], ["Ni", 6.078, 11.125, 28.859], ["Ni", 1.949, 8.323, 28.963], ["Ni", 5.968, 8.216, 28.97], ["Ni", 1.882, 5.429, 28.92], ["Ni", 5.958, 5.382, 28.88], ["Al", 3.855, 1.168, 28.774], ["Al", 7.94, 1.154, 28.76], ["Al", 4.012, 9.78, 28.969], ["Al", 8.081, 9.663, 28.796], ["Al", 3.93, 6.781, 29.006], ["Al", 7.996, 6.845, 28.838], ["Al", 3.881, 3.982, 28.827], ["Al", 7.953, 4.005, 28.805], ["Ni", 3.868, 2.561, 30.867], ["Ni", 7.952, 2.568, 30.883], ["Ni", 4.036, 11.159, 30.927], ["Ni", 8.08, 11.127, 30.855], ["Ni", 3.966, 8.281, 30.944], ["Ni", 8.03, 8.274, 30.856], ["Ni", 3.919, 5.365, 30.939], ["Ni", 8.02, 5.396, 30.871], ["Al", 5.895, 1.172, 30.88], ["Al", 1.808, 1.16, 30.857], ["Al", 6.041, 9.701, 30.912], ["Al", 1.951, 9.725, 30.912], ["Al", 5.991, 6.81, 30.928], ["Al", 1.901, 6.845, 30.927], ["Al", 5.941, 3.977, 30.881], ["Al", 1.86, 3.97, 30.884]]}, "forms_with_N_moved_into_an_interface": {"method": "A separate search moved N from the plane just beneath either Ta face into the interface, and left vacancies. An N counts as moved if it ends beyond the outer Ta plane's mean height. In 540 relaxations, the learned potentials PET-MAD-XS and PET-MAD varied how many moved, their places and the crystals' translation. r²SCAN relaxed their lowest form for 4 counts of moved N. The share between the two faces is the potentials' choice, and an energy covers both. N wasn't taken from deeper planes or dissolved in a neighbour, so a lower form may well exist, and no barrier was calculated. The single points, transmissions and partings are made as for the given form, and the last two only where this one is lower.", "r²SCAN_energy_over_the_lowest_ideal_form_on_the_relaxations'_k_points_J_m2": {"0 N at the lower face and 1 at the upper": -0.02, "2 N at the lower face and 2 at the upper": -0.2, "2 N at the lower face and 3 at the upper": -0.27, "2 N at the lower face and 4 at the upper": -0.22}, "the_lowest": {"form": "At lower NiAl | TaN, 2 N, for a plane's 11, lie 1.0 to 1.1 Å beyond the mean height of the TaN's outer Ta plane, and 1.9 to 2.0 Å from the nearest atom (Al or Ni) of the other material. At TaN | upper NiAl, 3 N, for a plane's 11, lie 1.0 to 1.2 Å beyond the mean height of the TaN's outer Ta plane, and 1.9 to 2.0 Å from the nearest atom (Al or Ni) of the other material.", "single_point_energy_over_the_given_form_J_m2": {"r²SCAN": -0.28, "PBEsol": -0.2, "RPBE": -0.25}, "specific_resistance_fOhm_m2": {"r²SCAN": 2.75, "PBEsol": 2.56, "LAK": 2.85}, "work_of_adhesion_with_the_moved_N_left_on_the_TaN_J_m2": {"lower NiAl | TaN": {"r²SCAN": 3.23, "PBEsol": 3.46, "RPBE": 2.65}, "TaN | upper NiAl": {"r²SCAN": 2.95, "PBEsol": 3.17, "RPBE": 2.35}}, "notes": ["Its work is counted to a bare face that keeps that N, whereas the given form's is counted to the ideal one. So it can be the smaller though this stack is lower, and a cut that takes the N from the TaN wasn't tried.", "The TaN's distortion and the other material's face can change too, so the changes in energy and resistance needn't be the moved N's alone."], "structure": {"about": "The relaxed slab. Its first 32 atoms and its next 32 are perfect crystal, which the lower and the upper lead continue.", "cell_A": [[8.1417, 0.0, 0.0], [0.1958, 11.368, 0.0], [0.0, 0.0, 42.0]], "atoms_A": [["Al", 2.207, 9.947, 8.53], ["Al", 6.278, 9.947, 8.53], ["Al", 2.158, 7.105, 8.53], ["Al", 6.229, 7.105, 8.53], ["Al", 2.109, 4.263, 8.53], ["Al", 6.18, 4.263, 8.53], ["Al", 2.06, 1.421, 8.53], ["Al", 6.131, 1.421, 8.53], ["Ni", 0.0, 0.0, 8.53], ["Ni", 4.071, 0.0, 8.53], ["Ni", 0.147, 8.526, 8.53], ["Ni", 4.218, 8.526, 8.53], ["Ni", 0.098, 5.684, 8.53], ["Ni", 4.169, 5.684, 8.53], ["Ni", 0.049, 2.842, 8.53], ["Ni", 4.12, 2.842, 8.53], ["Al", 0.171, 9.947, 6.5], ["Al", 4.242, 9.947, 6.5], ["Al", 0.122, 7.105, 6.5], ["Al", 4.193, 7.105, 6.5], ["Al", 0.073, 4.263, 6.5], ["Al", 4.144, 4.263, 6.5], ["Al", 0.024, 1.421, 6.5], ["Al", 4.095, 1.421, 6.5], ["Ni", 6.106, 0.0, 6.5], ["Ni", 2.035, 0.0, 6.5], ["Ni", 6.253, 8.526, 6.5], ["Ni", 2.182, 8.526, 6.5], ["Ni", 6.204, 5.684, 6.5], ["Ni", 2.133, 5.684, 6.5], ["Ni", 6.155, 2.842, 6.5], ["Ni", 2.084, 2.842, 6.5], ["Ni", 4.411, 6.275, 32.975], ["Ni", 0.341, 6.275, 32.975], ["Ni", 4.363, 3.433, 32.975], ["Ni", 0.292, 3.433, 32.975], ["Ni", 4.314, 0.591, 32.975], ["Ni", 0.243, 0.591, 32.975], ["Ni", 4.46, 9.117, 32.975], ["Ni", 0.39, 9.117, 32.975], ["Al", 6.422, 4.854, 32.975], ["Al", 2.352, 4.854, 32.975], ["Al", 6.373, 2.012, 32.975], ["Al", 2.303, 2.012, 32.975], ["Al", 6.52, 10.538, 32.975], ["Al", 2.449, 10.538, 32.975], ["Al", 6.471, 7.696, 32.975], ["Al", 2.401, 7.696, 32.975], ["Ni", 6.447, 6.275, 35.005], ["Ni", 2.376, 6.275, 35.005], ["Ni", 6.398, 3.433, 35.005], ["Ni", 2.327, 3.433, 35.005], ["Ni", 6.349, 0.591, 35.005], ["Ni", 2.278, 0.591, 35.005], ["Ni", 6.496, 9.117, 35.005], ["Ni", 2.425, 9.117, 35.005], ["Al", 0.316, 4.854, 35.005], ["Al", 4.387, 4.854, 35.005], ["Al", 0.267, 2.012, 35.005], ["Al", 4.338, 2.012, 35.005], ["Al", 0.414, 10.538, 35.005], ["Al", 4.485, 10.538, 35.005], ["Al", 0.365, 7.696, 35.005], ["Al", 4.436, 7.696, 35.005], ["Al", 0.315, 9.937, 14.657], ["Al", 4.229, 9.87, 14.386], ["Al", 0.144, 7.254, 14.633], ["Al", 4.103, 7.065, 14.418], ["Al", 0.155, 4.392, 14.558], ["Al", 3.965, 4.216, 14.704], ["Al", 8.055, 1.329, 14.722], ["Al", 4.261, 1.322, 14.67], ["Ni", 6.284, 10.971, 14.914], ["Ni", 2.147, 0.104, 14.771], ["Ni", 6.231, 8.429, 14.614], ["Ni", 2.211, 8.518, 14.323], ["Ni", 6.096, 5.79, 14.805], ["Ni", 2.038, 5.798, 14.597], ["Ni", 6.164, 2.96, 14.768], ["Ni", 1.933, 2.835, 14.781], ["Al", 6.297, 9.94, 12.607], ["Al", 2.215, 10.025, 12.52], ["Al", 6.221, 7.074, 12.587], ["Al", 2.15, 7.071, 12.463], ["Al", 6.174, 4.265, 12.639], ["Al", 2.094, 4.241, 12.61], ["Al", 6.137, 1.412, 12.688], ["Al", 2.058, 1.45, 12.668], ["Ni", 4.064, 0.077, 12.548], ["Ni", 8.132, 0.008, 12.612], ["Ni", 4.216, 8.497, 12.474], ["Ni", 0.186, 8.559, 12.58], ["Ni", 4.148, 5.583, 12.56], ["Ni", 8.229, 5.715, 12.569], ["Ni", 4.137, 2.845, 12.632], ["Ni", 8.172, 2.812, 12.707], ["Al", 4.246, 9.97, 10.533], ["Al", 0.168, 9.963, 10.553], ["Al", 4.197, 7.068, 10.526], ["Al", 0.118, 7.115, 10.54], ["Al", 4.151, 4.235, 10.551], ["Al", 0.069, 4.241, 10.583], ["Al", 4.104, 1.45, 10.557], ["Al", 0.019, 1.426, 10.589], ["Ni", 2.044, 0.051, 10.549], ["Ni", 6.097, 0.021, 10.575], ["Ni", 2.193, 8.54, 10.518], ["Ni", 6.239, 8.529, 10.574], ["Ni", 2.118, 5.634, 10.52], ["Ni", 6.229, 5.661, 10.571], ["Ni", 2.069, 2.83, 10.574], ["Ni", 6.175, 2.834, 10.579], ["Ta", 1.028, 11.34, 17.014], ["Ta", 3.964, 10.379, 16.986], ["Ta", 6.946, 9.296, 16.926], ["Ta", 1.742, 8.245, 16.927], ["Ta", 4.679, 7.293, 17.029], ["Ta", 7.619, 6.123, 17.039], ["Ta", 2.411, 5.037, 16.947], ["Ta", 5.364, 4.128, 17.111], ["Ta", 0.107, 3.011, 17.03], ["Ta", 3.051, 2.021, 16.972], ["Ta", 6.001, 1.077, 16.985], ["N", 0.466, 9.646, 18.301], ["N", 3.488, 8.594, 15.845], ["N", 6.427, 7.579, 18.203], ["N", 1.252, 6.491, 18.192], ["N", 4.09, 5.484, 18.273], ["N", 7.02, 4.408, 15.988], ["N", 1.855, 3.406, 18.255], ["N", 4.719, 2.398, 18.302], ["N", 7.746, 1.292, 18.295], ["N", 2.549, 0.358, 18.31], ["N", 5.82, 10.644, 18.125], ["Ta", 7.356, 11.055, 19.631], ["Ta", 2.347, 9.822, 19.319], ["Ta", 5.091, 8.96, 19.367], ["Ta", 8.174, 7.831, 19.397], ["Ta", 3.007, 7.057, 19.32], ["Ta", 5.965, 5.743, 19.401], ["Ta", 0.56, 4.786, 19.453], ["Ta", 3.488, 3.747, 19.63], ["Ta", 6.564, 2.853, 19.403], ["Ta", 1.308, 1.776, 19.541], ["Ta", 4.425, 0.557, 19.431], ["N", 6.931, 9.206, 20.663], ["N", 1.744, 8.272, 20.764], ["N", 4.675, 7.185, 20.711], ["N", 7.522, 6.354, 20.75], ["N", 2.4, 5.287, 20.63], ["N", 5.327, 4.117, 20.736], ["N", 0.134, 2.958, 20.833], ["N", 3.143, 1.894, 20.72], ["N", 5.935, 1.12, 20.783], ["N", 1.088, 11.283, 20.702], ["N", 3.943, 10.357, 20.77], ["Ta", 5.721, 10.611, 22.096], ["Ta", 0.419, 9.731, 22.095], ["Ta", 3.597, 8.618, 22.099], ["Ta", 6.259, 7.728, 22.106], ["Ta", 1.198, 6.434, 21.905], ["Ta", 4.097, 5.389, 22.077], ["Ta", 7.176, 4.505, 21.83], ["Ta", 1.986, 3.456, 22.003], ["Ta", 4.698, 2.518, 22.123], ["Ta", 7.658, 1.172, 22.102], ["Ta", 2.5, 0.362, 22.061], ["N", 5.207, 9.044, 25.656], ["N", 8.166, 7.853, 23.145], ["N", 2.883, 6.868, 23.205], ["N", 5.931, 5.834, 23.177], ["N", 0.664, 4.828, 23.195], ["N", 3.595, 3.792, 25.461], ["N", 6.574, 2.767, 23.19], ["N", 1.288, 1.741, 23.215], ["N", 4.287, 0.682, 23.285], ["N", 7.392, 11.049, 25.535], ["N", 2.229, 9.96, 23.242], ["Ta", 3.998, 10.247, 24.425], ["Ta", 6.953, 9.209, 24.499], ["Ta", 1.724, 8.22, 24.463], ["Ta", 4.681, 7.184, 24.487], ["Ta", 7.594, 6.197, 24.512], ["Ta", 2.39, 5.125, 24.475], ["Ta", 5.329, 4.121, 24.412], ["Ta", 0.115, 3.18, 24.497], ["Ta", 3.04, 2.093, 24.431], ["Ta", 6.039, 1.038, 24.537], ["Ta", 0.784, -0.003, 24.443], ["Ni", 6.364, 6.204, 26.785], ["Ni", 2.409, 6.691, 26.553], ["Ni", 6.563, 3.383, 26.692], ["Ni", 2.299, 3.312, 26.814], ["Ni", 6.379, 0.522, 27.14], ["Ni", 2.369, 0.485, 26.573], ["Ni", 6.459, 9.065, 27.216], ["Ni", 2.379, 9.249, 26.754], ["Al", 0.42, 4.898, 26.78], ["Al", 4.28, 5.012, 26.852], ["Al", 0.339, 1.893, 26.887], ["Al", 4.492, 1.99, 26.823], ["Al", 0.385, 10.46, 27.006], ["Al", 4.546, 10.556, 27.047], ["Al", 0.248, 7.735, 26.798], ["Al", 4.425, 7.797, 27.072], ["Ni", 0.347, 6.267, 28.852], ["Ni", 4.423, 6.242, 28.954], ["Ni", 0.36, 3.466, 28.811], ["Ni", 4.364, 3.458, 28.829], ["Ni", 0.224, 0.596, 28.961], ["Ni", 4.366, 0.656, 28.945], ["Ni", 0.338, 9.063, 28.94], ["Ni", 4.438, 9.13, 29.018], ["Al", 2.358, 4.885, 28.821], ["Al", 6.442, 4.818, 28.839], ["Al", 2.334, 1.986, 28.844], ["Al", 6.406, 2.078, 28.924], ["Al", 2.453, 10.57, 28.883], ["Al", 6.516, 10.536, 29.084], ["Al", 2.369, 7.714, 28.853], ["Al", 6.459, 7.611, 29.004], ["Ni", 2.392, 6.258, 30.92], ["Ni", 6.429, 6.224, 30.967], ["Ni", 2.313, 3.446, 30.923], ["Ni", 6.4, 3.455, 30.95], ["Ni", 2.262, 0.614, 30.903], ["Ni", 6.356, 0.641, 31.004], ["Ni", 2.42, 9.11, 30.905], ["Ni", 6.493, 9.089, 31.01], ["Al", 4.377, 4.829, 30.938], ["Al", 0.324, 4.856, 30.908], ["Al", 4.328, 2.042, 30.94], ["Al", 0.278, 2.041, 30.934], ["Al", 4.471, 10.563, 30.981], ["Al", 0.421, 10.534, 30.967], ["Al", 4.423, 7.683, 30.976], ["Al", 0.371, 7.668, 30.951]]}}}, "run_times": ["r²SCAN relaxation of a bulk crystal, in our DFT code, 2 runs (2 atoms): 6 to 10 s each on 8 vCPUs (AMD EPYC).", "r²SCAN relaxation of the bulk crystals on their common plane lattice, in our DFT code (2 atoms): 118 s on 8 vCPUs (AMD EPYC).", "search for the stack's forms with the learned potentials PET-MAD-XS and PET-MAD, 2 runs (237 atoms): 1,112 to 1,419 s each on 16 vCPUs (AMD EPYC, Intel Xeon).", "r²SCAN relaxation of the stack, in our DFT code, 5 runs (233 to 237 atoms): 47 to 78 s each on one H200.", "r²SCAN single point of a strained bulk crystal, in our DFT code (2 atoms): 87 s on 8 vCPUs (AMD EPYC).", "r²SCAN single point, in our DFT code, 3 runs (157 to 237 atoms): 107 to 180 s each on one H200.", "r²SCAN relaxation of one of the parted halves, in our DFT code, 2 runs (80 to 157 atoms): 12 to 27 s each on one H200.", "PBEsol relaxation of a bulk crystal, in our DFT code (2 atoms): 7 s on 16 vCPUs (AMD EPYC).", "PBEsol single point, in our DFT code, 3 runs (80 to 237 atoms): 21 to 77 s each on one H200.", "RPBE relaxation of a bulk crystal, in our DFT code (2 atoms): 10 s on 16 vCPUs (AMD EPYC).", "RPBE single point, in our DFT code, 3 runs (80 to 237 atoms): 20 to 87 s each on one H200.", "r²SCAN single point, in our DFT code, 3 runs (80 atoms): 802 to 995 s each on 16 vCPUs (AMD EPYC).", "r²SCAN transmission in our DFT code (397 atoms): 244 s on one H200.", "PBEsol transmission in our DFT code (397 atoms): 174 s on one H200.", "LAK transmission in our DFT code (397 atoms): 421 s on one H200.", "r²SCAN transmission in our DFT code, 2 runs (397 atoms): 239 to 274 s each on one H100.", "search for forms with N moved into an interface with the learned potentials PET-MAD-XS and PET-MAD (237 atoms): 1,870 s on 16 vCPUs (Intel Xeon).", "r²SCAN relaxation of the stack, in our DFT code, 4 runs (237 atoms): 61 to 67 s each on one H100.", "r²SCAN single point, in our DFT code, 3 runs (157 to 237 atoms): 134 to 161 s each on one H100.", "PBEsol single point, in our DFT code, 3 runs (157 to 237 atoms): 69 to 87 s each on one H100.", "RPBE single point, in our DFT code, 3 runs (157 to 237 atoms): 76 to 86 s each on one H100.", "r²SCAN relaxation of one of the parted halves, in our DFT code, 4 runs (80 to 157 atoms): 11 to 38 s each on one H100.", "PBEsol single point, in our DFT code, 2 runs (80 atoms): 308 to 490 s each on 16 vCPUs (AMD EPYC, Intel Xeon 6975P-C).", "RPBE single point, in our DFT code, 2 runs (80 atoms): 333 to 500 s each on 16 vCPUs (AMD EPYC, Intel Xeon).", "PBEsol transmission in our DFT code (397 atoms): 184 s on one H100.", "LAK transmission in our DFT code (397 atoms): 326 s on one H100."]}